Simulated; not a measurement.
{"formula": "Au3SnBi2", "space_group": "Cmcm", "property": "relaxed structure and formation energy", "method": {"name": "r²SCAN+rVV10", "program": "dft"}, "notes": ["A learned potential took the relaxation's first steps, and DFT finished it. No distortion of lower symmetry was looked for, except any that an order of spins or orbitals brings, so the crystal may be unstable against one.", "The hull is built from a list of measured and predicted phases of these elements, in the same method. Most of those were relaxed by a learned potential and then loosely by DFT, which in a few left the potential's cell as it was.", "In our tests the cohesive energies of 22 transition metals missed by 0.4 eV per atom on average, and a compound carries its elements' errors in proportion.", "Without spin–orbit coupling, which lowers free atoms of Tl, Pb, Bi and Po, the cohesive energy is too high.", "The states at the Fermi level are averaged over about 0.1 eV.", "A label such as Au1 counts that element's sites, in the structure's order.", "The formation energy is relative to fcc Au, grey Sn and rhombohedral Bi.", "Our list of phases has no other structure of this formula, so none was compared."], "structure": {"cell": {"a": 13.603, "b": 7.736, "c": 5.554}, "sites": [["Au", "4a", 0, 0, 0], ["Au", "8e", 0.3481, 0, 0], ["Sn", "4c", 0, 0.3241, 0.25], ["Bi", "8g", 0.1718, 0.8377, 0.25]], "relaxed_in": "r²SCAN+rVV10", "before_relaxation": {"source": "a calculated one from the Alexandria database", "space_group": "Cmcm", "cell": {"a": 13.667, "b": 7.917, "c": 5.65}, "sites": [["Au", "4a", 0, 0, 0], ["Au", "8e", 0.3479, 0, 0], ["Sn", "4c", 0, 0.3206, 0.25], ["Bi", "8g", 0.1715, 0.8347, 0.25]]}}, "values": {"formation_energy_eV_per_atom": -0.052, "energy_above_hull_meV_per_atom": 0, "cohesive_energy_eV_per_atom": 3.38, "band_gap_eV": 0.0, "states_at_fermi_level_per_eV_per_atom": 0.39, "unenhanced_sommerfeld_coefficient_mJ_per_K2_per_mol_of_atoms": 0.92, "density_g_per_cm3": 12.81, "volume_Å3_per_atom": 24.35, "magnetic_order": "none", "formation_energy_with_spin_orbit_eV_per_atom": -0.027, "band_gap_with_spin_orbit_eV": 0.0, "states_at_fermi_level_with_spin_orbit_per_eV_per_atom": 0.39, "dimensions_of_bonding": 3, "is_polar": false, "nearest_neighbours_Å": {"Au–Au": 2.78, "Au–Sn": 2.84, "Au–Bi": 2.97}, "neighbours": {"Au1": "2 Au at 2.78 Å, 2 Sn at 2.87 Å and 4 Bi at 2.99 Å", "Au2": "2 Au at 2.78 Å, 2 Sn at 2.84 Å and 4 Bi (2 at 2.97 and 2 at 3.04 Å)", "Sn": "6 Au (4 at 2.84 and 2 at 2.87 Å)", "Bi": "6 Au (2 at 2.97, 2 at 2.99 and 2 at 3.04 Å)"}, "shortest_distances_of_other_pairs_Å": {"Bi–Bi": 3.74, "Sn–Bi": 3.84, "Sn–Sn": 3.89}, "lowest_mixture_of_other_formulas": [{"formula": "Au2SnBi", "space_group": "Pmmn", "share_of_atoms": 0.667, "formation_energy_eV_per_atom": -0.073, "structure_is_from": "Alexandria"}, {"formula": "AuBi", "space_group": "P6_3/mmc", "share_of_atoms": 0.333, "formation_energy_eV_per_atom": -0.004, "structure_is_from": "Alexandria"}], "energy_above_that_mixture_meV_per_atom": -2}, "notes_on_the_results": {"notes": ["The values with spin–orbit coupling rest on a further run, with no atom moved. All the others leave it out. In our tests on four compounds of Pb, formation energies lay 0.12 eV per atom below measured enthalpies on average without the coupling, and 0.03 below with it. The coupling's change in the states at the Fermi level is only rough, above all near a band's edge, since its tetrahedra aren't corrected for the bands' curvature.", "The relaxed crystal is itself among the listed phases, one from Alexandria.", "No lower state came from starting with parallel spins."], "on_the_method": {"known_error": "On compounds with a large volume per atom in our tests, it missed measured formation enthalpies by 0.06 eV per atom and volumes by 1.7% on average. Its competing phases and elements may have used any of our builds. Put on one zero, their energies agreed within 0.13 meV per atom in nine of ten, but about one magnetic run in fifty ended in another state."}}, "run_times": {"relaxation_and_ground_state": ["The learned potential PET-MAD, first guess at the structure, which DFT may not use (12 atoms): 18 s on 4 vCPUs (AMD EPYC).", "r²SCAN+rVV10 single point, 2 runs (12 atoms): 12 s (120 k-points, light settings) and 17 s (36 k-points, spin-polarised) on 4 vCPUs (AMD EPYC).", "r²SCAN+rVV10 single point, 3 runs (12 atoms): from 8 s (120 k-points, spin-polarised, light settings) to 12 s (320 k-points) on 16 vCPUs (AMD EPYC), summing to 30 s.", "r²SCAN+rVV10 relaxation, 2 runs (12 atoms): 23 s (320 k-points, 5 steps) and 25 s (120 k-points, 9 steps) on 16 vCPUs (AMD EPYC).", "r²SCAN+rVV10 single point with band energies (12 atoms, 175 k-points, bands at 137 k-points): 21 s on 16 vCPUs (AMD EPYC).", "r²SCAN+rVV10 single point with density of states (12 atoms, 90 k-points, 720-point k-mesh for the density of states): 16 s on 16 vCPUs (AMD EPYC).", "r²SCAN+rVV10+SOC single point with density of states (12 atoms, 90 k-points, 720-point k-mesh for the density of states): 44 s on 16 vCPUs (AMD EPYC).", "Together these used 46 vCPU-minutes."]}}